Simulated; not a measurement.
{"material": "amorphous Al₂O₃ on monolayer MoTe₂", "family": "amorphous insulators on monolayer channels", "design": {"channel": "MoTe2", "host": "Al", "guest": null, "share": 0.2, "nitrogen": 0}, "what": "one periodic stack of amorphous Al₂O₃ and monolayer MoTe₂, with two interfaces", "formula": "Al68Mo12H8O106Te24", "method": "A stack is periodic, with one perfect trigonal prismatic sheet of 12 formula units between the two faces of a film of the insulator. The film was melted and quenched alone by the learned potential PET-MAD, with every mass set to 25 u, and four hydrogens on each face, which extra anions balance (two H₂O in an oxide). Restraints kept it within 21 Å, the anions apart, and each hydrogen on an anion near its face. That potential, with D3's dispersion, laid the sheet on the film and set the stack's height. Then r²SCAN+rVV10 relaxed its atoms for up to about eight steps at Γ, and r²SCAN at one other k-point lined up the sheet and the film's middle by the potentials at their atoms. The insulator's edges are medians over 6 cells of the glass alone, which PET-MAD quenched and r²SCAN relaxed. They are from PBE0 with 1/ε∞ of exact exchange, in one snapshot of PET-MAD's zero-point and 300 K vibrations. The sheet is cut from the 2H crystal, as r²SCAN+rVV10 relaxes that. Its edges are the free sheet's in HSE06, each moved as spin–orbit coupling moves r²SCAN's. The code is our DFT code, but for the crystal, the spin–orbit shifts and the glass's ε∞, which are VASP's.", "check_against_measurements": {"summary": "This method failed its check, against 20 barriers for holes by photoemission on MoS₂ and WS₂ of one or more layers. A change of insulator was 1.31 eV off (root mean square), where 0.5 was allowed and predicting no change gives 1.28. The values were 1.0 eV off, and the worst, one each of TiO₂ and ZnO, 2.5 eV. Three changes of channel on silica were 0.95 eV off, against 0.57. Six conduction edges by internal photoemission were from 0.4 eV too low to 1.4 eV too high. These figures are from before hydrogen was tethered to the anions in the melt. The channel's gap, which the barrier for electrons subtracts, is unchecked, as are the density, the permittivity and the bonds.", "properties": {}}, "caveats": ["The barriers rest on the dipoles of the film's faces, which the potential and the assumed amount of hydrogen set, and the standard errors leave that out. The potential feels no long-range field, and nothing keeps a film unpolarised. So a stack's barriers are for the film's middle, between faces whose own can differ by 2 eV. An insulator that is grown on a sheet may meet it quite differently, and its screening of the sheet's gap isn't included.", "A stack has a gap if r²SCAN gives it over 0.3 eV at its one k-point. The others are averaged in, and the mean is unsound if they are the majority.", "By our own rule, a cell is partly crystallised if its cations' strongest Bragg peak is over half a perfect crystal's. Glassy ones have 0.15 to 0.4 of it, and some lie between.", "The hybrid's gaps of these glasses can miss those of real films by about 2 eV either way. Silica's is 9.9 eV against a measured 8.9 (Afanas'ev and Stesmans, 2000).", "The quick quench leaves defects in some films, such as molecules of water, or silicon with under four anions."], "this_stack": {"electron_barrier_ev": 1.218, "hole_barrier_ev": 4.659, "r2scan_gap_at_one_k_point_ev": 1.504}, "mean_of_all_stacks": {"electron_barrier_ev": 1.482, "hole_barrier_ev": 4.395, "percent_with_a_gap": 100.0}, "partly_crystallised": false, "strongest_bragg_peak_of_the_cations": 0.188, "closest_pair_across_without_hydrogen": {"atoms": "Te–O", "angstrom": 3.05}, "hydrogens_on_no_anion": 0, "oxygens_with_two_or_more_hydrogens": 0, "quench_ps": 14.4, "structure_from_learned_potential": {"lattice_angstrom": [[12.271, 0.0, 0.0], [-6.135, 10.627, 0.0], [0.0, 0.0, 25.293]], "sites_fractional": [["Mo", 0.178, 0.6869, 0.0611], ["Te", 0.845, 0.3516, 0.989], ["Te", 0.8462, 0.3524, 0.1312], ["Mo", 0.3446, 0.0205, 0.062], ["Te", 0.0118, 0.6859, 0.9896], ["Te", 0.0101, 0.6858, 0.1316], ["Mo", 0.1793, 0.1866, 0.0598], ["Te", 0.8468, 0.8535, 0.9878], ["Te", 0.8429, 0.8508, 0.129], ["Mo", 0.3457, 0.5202, 0.0585], ["Te", 0.0121, 0.1855, 0.9887], ["Te", 0.0119, 0.1858, 0.1302], ["Mo", 0.5126, 0.8533, 0.0601], ["Te", 0.1788, 0.5224, 0.9892], ["Te", 0.1805, 0.5196, 0.1302], ["Mo", 0.5115, 0.3532, 0.0601], ["Te", 0.1799, 0.0195, 0.9892], ["Te", 0.1774, 0.0213, 0.1325], ["Mo", 0.6781, 0.6856, 0.058], ["Te", 0.3448, 0.3525, 0.9879], ["Te", 0.3458, 0.3554, 0.1309], ["Mo", 0.8451, 0.0191, 0.0593], ["Te", 0.5115, 0.6878, 0.9874], ["Te", 0.5126, 0.6851, 0.129], ["Mo", 0.6787, 0.1854, 0.0605], ["Te", 0.3433, 0.8533, 0.9914], ["Te", 0.3465, 0.8532, 0.1323], ["Mo", 0.8449, 0.5189, 0.0601], ["Te", 0.5107, 0.1843, 0.99], ["Te", 0.5136, 0.1884, 0.1319], ["Mo", 0.0129, 0.8538, 0.06], ["Te", 0.6783, 0.5175, 0.9883], ["Te", 0.6782, 0.5207, 0.1308], ["Mo", 0.0127, 0.353, 0.0596], ["Te", 0.6779, 0.019, 0.9884], ["Te", 0.6798, 0.019, 0.1312], ["Al", 0.602, 0.7177, 0.3918], ["O", 0.5708, 0.4713, 0.2664], ["O", 0.4658, 0.3882, 0.7503], ["O", 0.5082, 0.571, 0.4224], ["O", 0.0635, 0.4476, 0.4046], ["Al", 0.3282, 0.8892, 0.5222], ["O", 0.3695, 0.4144, 0.3427], ["Al", 0.3721, 0.6728, 0.511], ["O", 0.367, 0.2514, 0.8484], ["O", 0.6595, 0.157, 0.5796], ["O", 0.464, 0.2679, 0.5797], ["O", 0.154, 0.808, 0.5142], ["O", 0.0225, 0.2, 0.4712], ["O", 0.1282, 0.3087, 0.3311], ["O", 0.2364, 0.0648, 0.4784], ["Al", 0.5855, 0.5217, 0.7255], ["O", 0.4347, 0.3615, 0.4644], ["Al", 0.4682, 0.9347, 0.3027], ["Al", 0.742, 0.2209, 0.6404], ["O", 0.8897, 0.5946, 0.555], ["O", 0.4082, 0.0431, 0.2896], ["O", 0.3533, 0.2135, 0.3002], ["Al", 0.7009, 0.3415, 0.7391], ["O", 0.5043, 0.7823, 0.6741], ["O", 0.0771, 0.4539, 0.691], ["O", 0.7142, 0.3652, 0.5275], ["Al", 0.3313, 0.0067, 0.6199], ["Al", 0.7644, 0.0641, 0.351], ["O", 0.1588, 0.268, 0.801], ["O", 0.3449, 0.573, 0.7314], ["O", 0.1136, 0.4675, 0.7869], ["Al", 0.4444, 0.621, 0.789], ["O", 0.1481, 0.892, 0.2704], ["O", 0.2255, 0.8421, 0.6231], ["O", 0.3461, 0.7703, 0.5554], ["Al", 0.4336, 0.6215, 0.6712], ["O", 0.7993, 0.369, 0.4245], ["Al", 0.0372, 0.4413, 0.6246], ["Al", 0.2367, 0.2464, 0.3331], ["O", 0.8498, 0.7627, 0.7262], ["O", 0.2392, 0.715, 0.7962], ["Al", 0.1091, 0.8999, 0.4648], ["O", 0.6445, 0.2331, 0.6865], ["O", 0.6284, 0.9865, 0.3119], ["Al", 0.2533, 0.0566, 0.7027], ["O", 0.6303, 0.9528, 0.5042], ["O", 0.218, 0.6983, 0.6886], ["O", 0.6001, 0.2947, 0.3586], ["O", 0.8709, 0.383, 0.6237], ["Al", 0.5461, 0.7554, 0.2668], ["Al", 0.2513, 0.0541, 0.2826], ["O", 0.9365, 0.9803, 0.652], ["O", 0.0028, 0.0058, 0.7639], ["Al", 0.9726, 0.0532, 0.278], ["O", 0.0945, 0.3542, 0.8852], ["Al", 0.9713, 0.9187, 0.7046], ["O", 0.0869, 0.8527, 0.8343], ["Al", 0.3931, 0.8457, 0.8119], ["Al", 0.1272, 0.7604, 0.8009], ["O", 0.0689, 0.0691, 0.8546], ["O", 0.6725, 0.829, 0.2259], ["O", 0.89, 0.1205, 0.5692], ["O", 0.521, 0.6901, 0.5153], ["O", 0.6221, 0.0299, 0.7397], ["O", 0.723, 0.5016, 0.7306], ["Al", 0.0374, 0.2168, 0.5433], ["O", 0.3411, 0.3738, 0.6034], ["Al", 0.5933, 0.9606, 0.4378], ["O", 0.4215, 0.7922, 0.2669], ["Al", 0.1569, 0.501, 0.4642], ["Al", 0.1132, 0.7601, 0.6799], ["O", 0.599, 0.6473, 0.7666], ["O", 0.4206, 0.8751, 0.8785], ["O", 0.5239, 0.8028, 0.4084], ["Al", 0.5121, 0.085, 0.7357], ["O", 0.2819, 0.1343, 0.764], ["O", 0.1035, 0.5953, 0.5931], ["Al", 0.2949, 0.2174, 0.5831], ["Al", 0.8773, 0.6347, 0.7239], ["O", 0.1136, 0.9056, 0.7011], ["Al", 0.7173, 0.5112, 0.5402], ["O", 0.4036, 0.9212, 0.4605], ["O", 0.7616, 0.7844, 0.4103], ["O", 0.394, 0.0548, 0.6845], ["O", 0.2483, 0.2263, 0.4072], ["O", 0.7869, 0.818, 0.5199], ["O", 0.3973, 0.9675, 0.7768], ["O", 0.7639, 0.0121, 0.4194], ["O", 0.6911, 0.475, 0.6155], ["O", 0.9559, 0.4142, 0.3029], ["O", 0.946, 0.2091, 0.7492], ["Al", 0.8095, 0.7386, 0.4697], ["Al", 0.877, 0.1674, 0.4395], ["Al", 0.9833, 0.3669, 0.7463], ["Al", 0.9705, 0.808, 0.2766], ["Al", 0.8337, 0.0207, 0.6268], ["O", 0.6932, 0.9301, 0.5922], ["O", 0.4914, 0.7858, 0.7883], ["Al", 0.7882, 0.0786, 0.7402], ["O", 0.8777, 0.0071, 0.3371], ["Al", 0.37, 0.4118, 0.4135], ["O", 0.1618, 0.672, 0.2667], ["O", 0.8271, 0.8245, 0.8308], ["Al", 0.8438, 0.374, 0.4915], ["O", 0.0213, 0.9834, 0.436], ["Al", 0.2632, 0.7084, 0.6186], ["O", 0.9463, 0.6443, 0.6607], ["Al", 0.187, 0.4473, 0.3675], ["Al", 0.3322, 0.9448, 0.4045], ["O", 0.0273, 0.6828, 0.7494], ["Al", 0.2035, 0.5858, 0.7372], ["Al", 0.0415, 0.3325, 0.2768], ["O", 0.8312, 0.0675, 0.8163], ["O", 0.2818, 0.6656, 0.4523], ["Al", 0.7319, 0.0803, 0.5456], ["O", 0.3748, 0.1006, 0.3892], ["O", 0.8189, 0.216, 0.4948], ["O", 0.2853, 0.6044, 0.3441], ["Al", 0.9987, 0.5773, 0.2935], ["O", 0.1299, 0.094, 0.3004], ["Al", 0.0083, 0.7349, 0.3886], ["O", 0.9278, 0.9081, 0.2477], ["Al", 0.437, 0.2591, 0.7838], ["Al", 0.4648, 0.1839, 0.3307], ["O", 0.3144, 0.5853, 0.6233], ["Al", 0.4827, 0.5245, 0.2972], ["Al", 0.2872, 0.6151, 0.271], ["O", 0.2483, 0.4397, 0.429], ["Al", 0.7506, 0.7895, 0.7712], ["Al", 0.9168, 0.3982, 0.3736], ["O", 0.9794, 0.592, 0.3626], ["O", 0.7997, 0.1232, 0.6669], ["Al", 0.5204, 0.4347, 0.6092], ["O", 0.4056, 0.0336, 0.5589], ["Al", 0.3597, 0.7287, 0.3912], ["O", 0.2554, 0.5125, 0.5225], ["Al", 0.5462, 0.53, 0.484], ["O", 0.0125, 0.4989, 0.4979], ["Al", 0.3793, 0.1929, 0.4471], ["Al", 0.0467, 0.6419, 0.535], ["Al", 0.9963, 0.1369, 0.7992], ["O", 0.3525, 0.5186, 0.837], ["O", 0.7105, 0.5753, 0.4763], ["O", 0.9324, 0.6554, 0.2623], ["O", 0.1654, 0.8567, 0.4068], ["O", 0.5697, 0.5137, 0.5501], ["O", 0.579, 0.6861, 0.3244], ["Al", 0.5731, 0.8676, 0.7294], ["Al", 0.1921, 0.4152, 0.8304], ["O", 0.1696, 0.1928, 0.5372], ["O", 0.9562, 0.8187, 0.3474], ["O", 0.9602, 0.1793, 0.2541], ["Al", 0.2101, 0.1652, 0.8209], ["O", 0.249, 0.0965, 0.6317], ["Al", 0.8493, 0.519, 0.6187], ["Al", 0.2586, 0.4499, 0.5839], ["O", 0.8495, 0.3761, 0.7543], ["O", 0.8708, 0.226, 0.3746], ["Al", 0.556, 0.2092, 0.5437], ["O", 0.5285, 0.544, 0.6634], ["O", 0.1674, 0.4657, 0.2508], ["O", 0.5245, 0.2048, 0.4729], ["O", 0.0909, 0.3501, 0.5882], ["O", 0.7346, 0.9069, 0.7361], ["O", 0.4203, 0.5929, 0.2535], ["O", 0.3659, 0.8596, 0.3585], ["Al", 0.9032, 0.9131, 0.3832], ["O", 0.5613, 0.2312, 0.7757], ["Al", 0.6579, 0.8324, 0.5358], ["Al", 0.1334, 0.1382, 0.4611], ["O", 0.612, 0.0918, 0.4037], ["O", 0.9568, 0.7508, 0.4537], ["Al", 0.6353, 0.2415, 0.4161], ["Al", 0.989, 0.9152, 0.8276], ["H", 0.6567, 0.4993, 0.2757], ["H", 0.1805, 0.8336, 0.2685], ["H", 0.1473, 0.6765, 0.2292], ["H", 0.7569, 0.8496, 0.2367], ["H", 0.4369, 0.9572, 0.8886], ["H", 0.7918, 0.9901, 0.8364], ["H", 0.0438, 0.3901, 0.8952], ["H", 0.3896, 0.3292, 0.8669]]}, "structure_after_r2scan": {"lattice_angstrom": [[12.271, 0.0, 0.0], [-6.135, 10.627, 0.0], [0.0, 0.0, 25.293]], "sites_fractional": [["Mo", 0.1677, 0.7311, 0.058], ["Te", 0.8349, 0.3976, 0.9882], ["Te", 0.8364, 0.3997, 0.1301], ["Mo", 0.3338, 0.0666, 0.0606], ["Te", 0.001, 0.7319, 0.9872], ["Te", 0.002, 0.7329, 0.129], ["Mo", 0.1702, 0.23, 0.0593], ["Te", 0.8366, 0.8998, 0.9869], ["Te", 0.8358, 0.8985, 0.1278], ["Mo", 0.3343, 0.5643, 0.0572], ["Te", 0.0017, 0.2301, 0.9896], ["Te", 0.0019, 0.2324, 0.1288], ["Mo", 0.5026, 0.8994, 0.0583], ["Te", 0.1684, 0.5656, 0.9861], ["Te", 0.1708, 0.5674, 0.129], ["Mo", 0.5042, 0.4006, 0.0591], ["Te", 0.1714, 0.0664, 0.9872], ["Te", 0.168, 0.065, 0.1322], ["Mo", 0.6691, 0.7307, 0.0574], ["Te", 0.3355, 0.3961, 0.9873], ["Te", 0.3361, 0.3995, 0.1298], ["Mo", 0.8324, 0.0641, 0.0585], ["Te", 0.5021, 0.7327, 0.9864], ["Te", 0.5016, 0.7302, 0.1277], ["Mo", 0.6693, 0.23, 0.0595], ["Te", 0.3337, 0.9012, 0.9894], ["Te", 0.3347, 0.8972, 0.1299], ["Mo", 0.8336, 0.5652, 0.0586], ["Te", 0.502, 0.2311, 0.9891], ["Te", 0.5038, 0.2337, 0.1308], ["Mo", 0.0052, 0.9015, 0.0581], ["Te", 0.6685, 0.5643, 0.9865], ["Te", 0.6696, 0.5677, 0.1306], ["Mo", 0.0038, 0.4011, 0.0587], ["Te", 0.6678, 0.065, 0.9869], ["Te", 0.6679, 0.0631, 0.1311], ["Al", 0.6014, 0.698, 0.3929], ["O", 0.5715, 0.4468, 0.2736], ["O", 0.4681, 0.4048, 0.7646], ["O", 0.5104, 0.551, 0.425], ["O", 0.0648, 0.4319, 0.4052], ["Al", 0.3275, 0.8782, 0.5213], ["O", 0.3686, 0.3978, 0.3429], ["Al", 0.373, 0.6641, 0.5114], ["O", 0.3282, 0.207, 0.8414], ["O", 0.6667, 0.1472, 0.5824], ["O", 0.4724, 0.2605, 0.5789], ["O", 0.1535, 0.7957, 0.5135], ["O", 0.024, 0.1855, 0.472], ["O", 0.1291, 0.2944, 0.3302], ["O", 0.2372, 0.0487, 0.4779], ["Al", 0.5807, 0.5225, 0.7287], ["O", 0.4359, 0.3355, 0.4608], ["Al", 0.4695, 0.9184, 0.3013], ["Al", 0.7511, 0.2146, 0.6427], ["O", 0.8943, 0.5867, 0.5566], ["O", 0.4079, 0.0262, 0.2895], ["O", 0.3516, 0.1956, 0.3012], ["Al", 0.7001, 0.3497, 0.7384], ["O", 0.5142, 0.7793, 0.6748], ["O", 0.0787, 0.4524, 0.6921], ["O", 0.7195, 0.3531, 0.5285], ["Al", 0.3375, 0.9969, 0.6176], ["Al", 0.7661, 0.0485, 0.351], ["O", 0.154, 0.274, 0.7935], ["O", 0.3483, 0.5772, 0.7336], ["O", 0.1153, 0.4842, 0.7887], ["Al", 0.4478, 0.6268, 0.7916], ["O", 0.1474, 0.8752, 0.27], ["O", 0.2272, 0.8341, 0.6212], ["O", 0.3421, 0.7593, 0.5549], ["Al", 0.4349, 0.6183, 0.6726], ["O", 0.8018, 0.3527, 0.4248], ["Al", 0.0419, 0.4331, 0.6257], ["Al", 0.2344, 0.229, 0.3325], ["O", 0.8618, 0.7573, 0.7316], ["O", 0.2495, 0.7307, 0.7973], ["Al", 0.1084, 0.8843, 0.4637], ["O", 0.6588, 0.2335, 0.6896], ["O", 0.6296, 0.9728, 0.3124], ["Al", 0.2627, 0.0544, 0.697], ["O", 0.6403, 0.9451, 0.5058], ["O", 0.2248, 0.6983, 0.6884], ["O", 0.6009, 0.2743, 0.3596], ["O", 0.8755, 0.3757, 0.6244], ["Al", 0.5453, 0.736, 0.2662], ["Al", 0.2499, 0.0365, 0.2829], ["O", 0.944, 0.974, 0.6574], ["O", 0.0382, 0.0078, 0.7654], ["Al", 0.9707, 0.0342, 0.2768], ["O", 0.055, 0.3191, 0.8668], ["Al", 0.9847, 0.9117, 0.7086], ["O", 0.0898, 0.8628, 0.8374], ["Al", 0.4046, 0.8593, 0.813], ["Al", 0.1381, 0.7783, 0.8024], ["O", 0.0564, 0.0848, 0.8541], ["O", 0.6743, 0.8074, 0.2272], ["O", 0.8996, 0.1158, 0.5725], ["O", 0.5196, 0.6889, 0.5228], ["O", 0.6262, 0.0295, 0.7405], ["O", 0.7146, 0.5032, 0.7291], ["Al", 0.0446, 0.2092, 0.5439], ["O", 0.348, 0.3667, 0.6009], ["Al", 0.6007, 0.9442, 0.4391], ["O", 0.4221, 0.7746, 0.2668], ["Al", 0.1593, 0.4886, 0.4641], ["Al", 0.1163, 0.7549, 0.6803], ["O", 0.6019, 0.6552, 0.7663], ["O", 0.4392, 0.8873, 0.879], ["O", 0.5258, 0.7856, 0.4101], ["Al", 0.5193, 0.0896, 0.7352], ["O", 0.2883, 0.1526, 0.7494], ["O", 0.1048, 0.5855, 0.5935], ["Al", 0.3037, 0.2106, 0.5803], ["Al", 0.8826, 0.6171, 0.7292], ["O", 0.126, 0.9021, 0.6988], ["Al", 0.7247, 0.5001, 0.5413], ["O", 0.4019, 0.9064, 0.4601], ["O", 0.7615, 0.766, 0.4108], ["O", 0.4047, 0.0507, 0.681], ["O", 0.2439, 0.21, 0.406], ["O", 0.7823, 0.7936, 0.5213], ["O", 0.4025, 0.9789, 0.7778], ["O", 0.7696, 0.9955, 0.4197], ["O", 0.6956, 0.4696, 0.6154], ["O", 0.9572, 0.3973, 0.303], ["O", 0.9257, 0.2304, 0.7642], ["Al", 0.8093, 0.7204, 0.4699], ["Al", 0.8788, 0.152, 0.4401], ["Al", 0.9824, 0.3885, 0.7484], ["Al", 0.9694, 0.7897, 0.2758], ["Al", 0.8439, 0.0171, 0.6313], ["O", 0.7061, 0.9258, 0.5944], ["O", 0.4951, 0.7914, 0.7881], ["Al", 0.7936, 0.0803, 0.7467], ["O", 0.8778, 0.9899, 0.3367], ["Al", 0.3666, 0.3911, 0.4132], ["O", 0.1619, 0.6555, 0.2671], ["O", 0.8285, 0.8376, 0.8313], ["Al", 0.8474, 0.3609, 0.4917], ["O", 0.0216, 0.9685, 0.4361], ["Al", 0.2631, 0.7003, 0.6181], ["O", 0.9498, 0.6352, 0.6638], ["Al", 0.1879, 0.4313, 0.3676], ["Al", 0.3313, 0.9258, 0.4032], ["O", 0.0407, 0.6892, 0.7516], ["Al", 0.214, 0.6013, 0.7418], ["Al", 0.043, 0.3162, 0.2751], ["O", 0.8262, 0.0612, 0.8213], ["O", 0.2828, 0.6522, 0.4515], ["Al", 0.7401, 0.0704, 0.5483], ["O", 0.3768, 0.0829, 0.389], ["O", 0.8234, 0.2034, 0.4957], ["O", 0.2871, 0.5876, 0.3439], ["Al", 0.9976, 0.5594, 0.2929], ["O", 0.1287, 0.0769, 0.3], ["Al", 0.0071, 0.7179, 0.3878], ["O", 0.9261, 0.8889, 0.2472], ["Al", 0.429, 0.259, 0.7848], ["Al", 0.4664, 0.1684, 0.3297], ["O", 0.3164, 0.5785, 0.6242], ["Al", 0.4825, 0.5066, 0.2974], ["Al", 0.2878, 0.5983, 0.27], ["O", 0.2497, 0.4248, 0.4297], ["Al", 0.7575, 0.7891, 0.7709], ["Al", 0.9186, 0.3819, 0.3735], ["O", 0.9801, 0.575, 0.3625], ["O", 0.8135, 0.1224, 0.6713], ["Al", 0.526, 0.4304, 0.6082], ["O", 0.4129, 0.0236, 0.5572], ["Al", 0.3623, 0.7128, 0.3905], ["O", 0.2563, 0.5032, 0.5228], ["Al", 0.5553, 0.4926, 0.4785], ["O", 0.0144, 0.4879, 0.4979], ["Al", 0.383, 0.1694, 0.4473], ["Al", 0.0491, 0.6308, 0.5349], ["Al", 0.9915, 0.1806, 0.8233], ["O", 0.3458, 0.53, 0.839], ["O", 0.7205, 0.5541, 0.4742], ["O", 0.9297, 0.6365, 0.2626], ["O", 0.1647, 0.8409, 0.4056], ["O", 0.574, 0.4999, 0.5463], ["O", 0.5751, 0.6672, 0.3257], ["Al", 0.5815, 0.8682, 0.7296], ["Al", 0.1933, 0.4187, 0.8248], ["O", 0.1763, 0.1847, 0.5356], ["O", 0.9553, 0.8023, 0.3472], ["O", 0.9608, 0.1619, 0.254], ["Al", 0.1784, 0.1451, 0.8012], ["O", 0.2556, 0.0872, 0.6269], ["Al", 0.8548, 0.5132, 0.6208], ["Al", 0.2651, 0.4443, 0.5843], ["O", 0.8625, 0.4285, 0.7504], ["O", 0.8722, 0.2096, 0.3753], ["Al", 0.5632, 0.1978, 0.5444], ["O", 0.5239, 0.5334, 0.6645], ["O", 0.1675, 0.4502, 0.2487], ["O", 0.5305, 0.1886, 0.4736], ["O", 0.0977, 0.3425, 0.5896], ["O", 0.7438, 0.9102, 0.7376], ["O", 0.4209, 0.5745, 0.2534], ["O", 0.3689, 0.8432, 0.3579], ["Al", 0.9024, 0.8969, 0.3833], ["O", 0.5593, 0.2384, 0.7728], ["Al", 0.6615, 0.8213, 0.5394], ["Al", 0.1351, 0.1245, 0.4604], ["O", 0.6181, 0.0748, 0.4058], ["O", 0.9573, 0.7358, 0.4531], ["Al", 0.6389, 0.2231, 0.4164], ["Al", 0.9908, 0.9267, 0.8312], ["H", 0.6574, 0.4963, 0.2625], ["H", 0.1799, 0.8168, 0.2675], ["H", 0.1484, 0.6531, 0.229], ["H", 0.7601, 0.8298, 0.2366], ["H", 0.4533, 0.9669, 0.8918], ["H", 0.8033, 0.9785, 0.8353], ["H", 0.0102, 0.3447, 0.8901], ["H", 0.3428, 0.2503, 0.8747]]}, "definitions": "The barrier for holes is the channel's valence edge less the insulator's, and that for electrons is the insulator's conduction edge less the channel's. By our own rule, the glass's valence edge passes over one filled level for every 20 anions, which in oxides usually puts it 0.2 to 0.7 eV under the highest, and with nitrogen can put it further. Its conduction edge passes over up to as many empty levels that are spread over fewer than ten atoms.", "run_times": ["r²SCAN and HSE06 on the channel in our DFT code, 2 runs (3 to 12 atoms): 17 to 235 s each on 16 vCPUs (AMD EPYC, Intel Xeon).", "melt, quench and vibrations of the glass with PET-MAD, 6 runs (125 atoms): 1,840 to 2,189 s each on 4 vCPUs (Intel Xeon).", "r²SCAN relaxation of the glass in our DFT code, 6 runs (125 atoms): 111 to 282 s each on 16 vCPUs (AMD EPYC, Intel Xeon).", "levels of the glass in our DFT code, once with HSE06 and twice with dielectric-dependent PBE0, 6 runs (125 atoms): 141 to 354 s each on 16 vCPUs (AMD EPYC, Intel Xeon).", "melt and quench of the film with PET-MAD, 16 runs (182 atoms): 1,233 to 3,356 s each on 4 vCPUs (AMD EPYC, Intel Xeon).", "relaxation of the sheet on the film with PET-MAD and D3, 16 runs (218 atoms): 474 to 2,019 s each on 4 vCPUs (AMD EPYC, Intel Xeon).", "r²SCAN+rVV10 relaxation of the stack in our DFT code, 16 runs (218 atoms): 85 to 176 s each on 16 vCPUs (AMD EPYC, Intel Xeon)."]}